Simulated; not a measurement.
{"formula": "Sc4Pt3Ge", "space_group": "R-3m", "property": "plasma frequency and Fermi velocity", "method": {"name": "r²SCAN", "program": "The DFT code and BoltzTraP2 26.3.1", "known_error": "In our tests on 28 metals, its plasma frequencies missed the measured ones by 13% in the median and were mostly too high, most of all in the magnets Fe and FeSn, at 1.7 and 2.6 times the measured."}, "notes": ["BoltzTraP2 interpolated the bands from 1030 irreducible k-points. The sums over the Fermi surface are at 300 K, without spin–orbit coupling. The plasma frequency is Drude's, unscreened. All electrons are taken to have one mean free path λ, which isn't calculated. Correlations that make electrons heavier are left out."], "values": {"plasma_frequency_eV": 4.96, "rms_fermi_velocity_1e5_m_per_s": 5.51, "resistivity_times_mean_free_path_1e-16_ohm_m2": 11.4, "lowest_plasma_frequency_eV": 4.33, "highest_plasma_frequency_eV": 5.25, "resistivity_times_mean_free_path_along_best_axis_1e-16_ohm_m2": 10.3, "resistivity_times_mean_free_path_along_worst_axis_1e-16_ohm_m2": 14.5}, "structure": {"cell": {"a": 4.669, "c": 22.881}, "sites": [["Sc", "6c", 0, 0, 0.1224], ["Sc", "6c", 0, 0, 0.3731], ["Pt", "3a", 0, 0, 0], ["Pt", "6c", 0, 0, 0.2456], ["Ge", "3b", 0, 0, 0.5]], "relaxed_in": "r²SCAN", "starting_structure": "a calculated one from the Alexandria database"}, "ground_state": {"method": "r²SCAN", "program": "dft", "energy_above_hull_meV_per_atom": 83, "magnetic_order": "none"}, "notes_on_the_results": {"notes": ["The plasma frequency is 5.25 eV in the ab plane and 4.33 along c, with a root mean square of 4.96. On their own k-mesh, these sums have 0.56 states per eV and atom at the Fermi level.", "The resistivity times λ is 10.3 × 10⁻¹⁶ Ω m² in the ab plane and 14.5 along c, with a harmonic mean of 11.4."]}, "run_times": {"this_property": ["r²SCAN single point with band energies, 2 runs (8 atoms, 338 k-points): 17 s (bands at 58 k-points) and 24 s (bands at 144 k-points) on 4 vCPUs (AMD EPYC).", "r²SCAN single point with band energies, 5 runs (8 atoms, 338 k-points): from 14 s (bands at 320 k-points) to 21 s (bands at 1,030 k-points) on 16 vCPUs (AMD EPYC), summing to 81 s.", "BoltzTraP2, band interpolation and Boltzmann transport, 4 runs (8 atoms, 5 bands): from 7 s (58 irreducible k-points) to 14 s (1,030 irreducible k-points) on 4 vCPUs (AMD EPYC), summing to 40 s.", "Together these used 27 vCPU-minutes."]}}